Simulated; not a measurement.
{"fragment": "PO", "formula": "PO", "face": "RhAl(110)", "about": "Part of a survey of atoms and small clusters of C, B, Si and P, some with N or O, which a precursor or co-reactant might leave in the thermal atomic layer deposition of RhAl on itself. The slab was cut from the crystal at rev-vdW-DF2's lattice (a = 2.990 Å), and is 6.4 Å thick, with its lowest 50% of atoms held and Al and Rh outermost. In rev-vdW-DF2 it had the lowest surface energy of 8 endings of 5 low-index faces that aren't polar, each in its smallest cell, at chemical potentials midway between those of the film's equilibria with its two neighbouring solids. In rev-vdW-DF2's tests of this slab with Cl, CO and an adatom, a finer k-mesh than the energies' moved an energy of adsorption by up to 0.04 eV (2.3%), a wider cell (where the site was the same) by 0.009 eV (0.5%), and more held layers by 0.06 eV (3.7%), where the percentages are of those energies' mean size.", "method": "Plane-wave PAW DFT. rev-vdW-DF2 made the structures and vibrations, from starts that learned potentials proposed, and r²SCAN+rVV10, optB88-vdW and RPBE are single points on those structures. optB88-vdW is close kin to rev-vdW-DF2, so their agreement shows little, and RPBE has no dispersion, so it binds large fragments too weakly. A star marks what is adsorbed. Each fragment is alone in its cell on a clean face, where a film that grows is crowded and rough. Energies are electronic, with no zero-point energy unless they say so. The slab is Al32Rh32, with its lowest 32 atoms held, in a cell of 1.01 nm² by 22.5 Å, with a dipole correction. Its k-mesh is 2×2 shifted for structures and 3×3 for energies, which are extrapolated from a Gaussian smearing of 0.2 eV. Each energy had a search for lower electronic states. rev-vdW-DF2's also tested for a magnet, and the other methods have spin only where it found one. Free molecules and solids were relaxed in rev-vdW-DF2 too, in cells and meshes of their own, and each method has one cutoff for them and the slab. Atoms count as bonded within 1.22 times the sum of their covalent radii plus 0.1 Å, and hollows of different stacking aren't told apart. Wavenumbers are with the slab held still, so by the reduced mass the stretch of a bond to one of its atoms is too low, by up to about half where that atom is much the lighter.", "search": "The learned potential PET-MAD relaxed 40 starts, which were made by docking it at random sites. It then tried 16 changes to the lowest. Another learned potential relaxed 48 more starts. DFT relaxed 2 of the proposed structures.", "known_errors": ["Against 9 binding energies of H, O and small molecules on Ru, Rh and Ir, derived from measurements, the mean absolute error was 0.33 eV (29% of the mean size) in rev-vdW-DF2, 0.49 (43%) in r²SCAN+rVV10, 0.33 (29%) in optB88-vdW and 0.29 (25%) in RPBE. In rev-vdW-DF2, all of them were too strong. RPBE's error is mostly that of NH₃ and two alkanes, which it binds too weakly or not at all. In rev-vdW-DF2, 7 differences between them of over 0.2 eV (0.61 on average) were 25% off, and 100% had the right sign. So rev-vdW-DF2 missed our pass mark (0.2 eV and 25%, with differences under 50% off and 85% right in sign). Trends between faces are barely tested. No measured case had a halogen, a precursor or a large ligand, or was on Mo or a compound.", "No measured case had B, Si, P, a bare cluster or a C–C scission, and the error in an energy of formation grows with each atom.", "A random 75 early fragments were searched again, about three times as hard and from another seed. In rev-vdW-DF2 that found a state over 0.1 eV lower (3% of a mean formation energy) in 6 of them, by at most 0.8 eV. The larger ones among them had had about 50 to 65 starts on PET-MAD, where later ones have 112."], "formation_energy_eV": {"reaction": "H2O(g) + PH3(g) → PO* + 2.5 H2(g)", "rev-vdW-DF2": -1.46, "r²SCAN+rVV10": -1.43, "optB88-vdW": -1.5, "RPBE": -0.75, "range": "0.75 eV, 58% of their mean size (0.07 eV without RPBE)", "signs": "agree"}, "in_rev-vdW-DF2": {"bonded": "O to 1 Al; P to 1 Al and 2 Rh", "bonds_to_the_slab_Å": {"O1–Al(s)": [1.85], "P2–Rh(s)": [2.3, 2.3], "P2–Al(s)": [2.55]}, "own_bonds_Å": {"O1–P2": 1.6}, "bader_charge_e": -0.65, "bader_charges_e": {"O1": -1.49, "P2": 0.85}, "work_function_eV": {"clean": 5.05, "with_it": 5.26}, "d_band_centre_of_the_bonded_atoms_when_clean_eV": -1.61, "largest_move_of_a_slab_atom_Å": 0.36, "poses_and_their_eV_above_it_on_the_structures_mesh": [["O to 1 Al; P to 1 Al and 2 Rh", 0.0], ["P to 2 Al and 2 Rh", 0.19]], "structure_Å": "O1 0.00 0.00 2.03; P2 -1.28 0.90 1.67; Al(s) 0.45 -0.32 0.26; Rh(s) -2.36 -0.12 -0.08; Rh(s) -0.68 2.26 -0.08"}, "run_times": ["a search for a fragment's poses with the learned potential PET-MAD (66 atoms): 74 s on 16 vCPUs (AMD EPYC).", "relaxations with a learned potential, and not DFT (66 atoms): 8 s on one shared H100.", "rev-vdW-DF2 relaxation of a slab, 3 runs (64 to 66 atoms): 21 to 97 s each on 16 vCPUs (AMD EPYC, Intel Xeon).", "rev-vdW-DF2 single point on a slab, with a search for lower electronic states, 3 runs (64 to 66 atoms): 12 to 173 s each on 16 vCPUs (AMD EPYC).", "r²SCAN+rVV10 single point on a slab, with a search for lower electronic states, 2 runs (64 to 66 atoms): 55 to 82 s each on 16 vCPUs (AMD EPYC).", "optB88-vdW single point on a slab, with a search for lower electronic states, 2 runs (64 to 66 atoms): 19 to 24 s each on 16 vCPUs (AMD EPYC).", "RPBE single point on a slab, with a search for lower electronic states, 2 runs (64 to 66 atoms): 16 to 18 s each on 16 vCPUs (AMD EPYC).", "rev-vdW-DF2 force constants of an adsorbate by finite differences in the DFT code (66 atoms): 152 s on 16 vCPUs (Intel Xeon)."]}